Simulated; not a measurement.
{"formula": "NaAgPbCl4", "space_group": "Imma", "property": "relaxed structure and formation energy", "method": {"name": "r²SCAN+rVV10", "program": "dft"}, "notes": ["A learned potential took the relaxation's first steps, and DFT finished it. No distortion of lower symmetry was looked for, except any that an order of spins or orbitals brings, so the crystal may be unstable against one.", "The values with spin–orbit coupling rest on a further run, with no atom moved. All the others leave it out. In our tests on four compounds of Pb, formation energies lay 0.12 eV per atom below measured enthalpies on average without the coupling, and 0.03 below with it.", "The hull is built from a list of measured and predicted phases of these elements, in the same method. Most of those were relaxed by a learned potential and then loosely by DFT, which in a few left the potential's cell as it was.", "In our tests the cohesive energies of 22 transition metals missed by 0.4 eV per atom on average, and a compound carries its elements' errors in proportion.", "Without spin–orbit coupling, which lowers free atoms of Tl, Pb, Bi and Po, the cohesive energy is too high.", "A label such as Cl1 counts that element's sites, in the structure's order.", "The formation energy is relative to bcc Na, fcc Ag, fcc Pb and Cl₂ molecules.", "Our list of phases has no other structure of this formula, so none was compared.", "r²SCAN+rVV10 puts Cu's and Ag's filled d levels too high, so such a compound's gap is typically 1 to 2 eV too narrow, and can close.", "With spin–orbit coupling a gap in r²SCAN+rVV10 is usually too narrow, so it needn't be nearer the real one than the gap without."], "values": {"formation_energy_eV_per_atom": -1.372, "energy_above_hull_meV_per_atom": 62, "cohesive_energy_eV_per_atom": 3.18, "band_gap_eV": 3.45, "gap_is_direct": false, "least_direct_gap_eV": 3.6, "density_g_per_cm3": 4.21, "volume_Å3_per_atom": 27.04, "magnetic_order": "none", "formation_energy_with_spin_orbit_eV_per_atom": -1.326, "band_gap_with_spin_orbit_eV": 3.01, "least_direct_gap_with_spin_orbit_eV": 3.16, "dimensions_of_bonding": 3, "is_polar": false, "nearest_neighbours_Å": {"Ag–Cl": 2.53, "Na–Cl": 2.76, "Pb–Cl": 2.86}, "neighbours": {"Na": "6 Cl (4 at 2.76 and 2 at 2.81 Å) [NaCl₆ octahedron]", "Ag": "4 Cl (2 at 2.53 and 2 at 2.67 Å) [AgCl₄, with angles of 96, 105 and 133°]", "Pb": "6 Cl (2 at 2.86 and 4 at 2.90 Å) [PbCl₆ octahedron, angles 86 to 94°]", "Cl1": "1 Ag at 2.53 Å, 2 Na at 2.76 Å and 1 Pb at 2.86 Å", "Cl2": "1 Ag at 2.67 Å, 1 Na at 2.81 Å and 2 Pb at 2.90 Å"}, "shortest_distances_of_other_pairs_Å": {"Na–Na": 3.96}, "lowest_mixture_of_other_formulas": [{"formula": "PbCl2", "space_group": "Pnma", "share_of_atoms": 0.429, "formation_energy_eV_per_atom": -1.464, "structure_is_from": "the Materials Project"}, {"formula": "AgCl", "space_group": "Fm-3m", "share_of_atoms": 0.286, "formation_energy_eV_per_atom": -0.673, "structure_is_from": "the Materials Project"}, {"formula": "NaCl", "space_group": "Fm-3m", "share_of_atoms": 0.286, "formation_energy_eV_per_atom": -2.147, "structure_is_from": "the Materials Project"}], "energy_above_that_mixture_meV_per_atom": 62}, "structure": {"cell": {"a": 7.91, "b": 8.494, "c": 11.267}, "sites": [["Na", "4c", 0.25, 0.25, 0.25], ["Ag", "4e", 0, 0.25, 0.6575], ["Pb", "4a", 0, 0, 0], ["Cl", "8h", 0, 0.023, 0.2535], ["Cl", "8i", 0.2491, 0.25, 0.0009]], "relaxed_in": "r²SCAN+rVV10", "before_relaxation": {"source": "a calculated one from the Alexandria database", "space_group": "Imma", "cell": {"a": 8.161, "b": 8.483, "c": 11.68}, "sites": [["Na", "4c", 0.25, 0.25, 0.25], ["Ag", "4e", 0, 0.25, 0.6465], ["Pb", "4a", 0, 0, 0], ["Cl", "8h", 0, 0.0175, 0.2472], ["Cl", "8i", 0.2475, 0.25, 0.0037]]}}, "notes_on_the_results": {"notes": ["Through its 6 Cl, Na shares edges with 2 Na and 4 Pb, and corners with 6 Ag. Through its 4 Cl, Ag shares corners with 6 Na and 6 Pb. Through its 6 Cl, Pb shares edges with 4 Na and 2 Pb, and corners with 6 Ag.", "No moments survive from a start with parallel spins.", "The band gap is indirect, from a point near k = (0, 0.2, 1) to the zone-boundary point k = (0.5, 0, 0.5). The least direct gap lies at the zone-boundary point k = (0.5, 0, 0.5). Here k is in the reciprocal axes of the conventional cell."], "on_the_method": {"known_error": "On compounds with a large volume per atom in our tests, it missed measured formation enthalpies by 0.06 eV per atom and volumes by 1.7% on average. Its competing phases and elements may have used any of our builds. Put on one zero, their energies agreed within 0.13 meV per atom in nine of ten, but about one magnetic run in fifty ended in another state."}}, "run_times": {"relaxation_and_ground_state": ["The learned potential PET-MAD, first guess at the structure, which DFT may not use (14 atoms): 15 s on 4 vCPUs (AMD EPYC).", "r²SCAN+rVV10 single point, 2 runs (14 atoms): 5 s (16 k-points) and 20 s (3×3×3 k-mesh, spin-polarised) on 4 vCPUs.", "r²SCAN+rVV10 single point (14 atoms, 5×5×5 k-mesh): 8 s on 16 vCPUs (Intel Xeon).", "r²SCAN+rVV10 relaxation (14 atoms, 3×3×3 k-mesh, 6 steps): 5 s on 16 vCPUs (AMD EPYC).", "r²SCAN+rVV10 single point with band energies, 2 runs (14 atoms, 3×3×3 k-mesh): 8 s (bands at 38 k-points) and 16 s (bands at 55 k-points) on 16 vCPUs (Intel Xeon).", "r²SCAN+rVV10 single point with band energies (14 atoms, 3×3×3 k-mesh, bands at 10 k-points): 14 s on 4 vCPUs (Intel Xeon).", "r²SCAN+rVV10+SOC single point with band energies, 2 runs (14 atoms, 16 k-points): 13 s (bands at 11 k-points) and 16 s (with a search for the band edges over many further k-points) on 16 vCPUs (Intel Xeon).", "Together these used 21 vCPU-minutes."]}}